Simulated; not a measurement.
{"formula": "AgVO3", "space_group": "C2/c", "property": "relaxed structure and formation energy", "method": {"name": "r²SCAN", "program": "dft", "known_error": "On oxides and halides in our tests, it missed measured formation enthalpies by 0.07 eV per atom and volumes by 1% on average. Its competing phases and elements may have used any of our builds. Put on one zero, their energies agreed within 0.13 meV per atom in nine of ten, but about one magnetic run in fifty ended in another state."}, "notes": ["The hull is built from a list of measured and predicted phases of these elements, in the same method. Most of those were relaxed by a learned potential and then loosely by DFT, which in a few left the potential's cell as it was.", "In our tests the cohesive energies of 22 transition metals missed by 0.4 eV per atom on average, and a compound carries its elements' errors in proportion.", "A label such as Ag1 counts that element's sites, in the structure's order.", "The formation energy is relative to fcc Ag, bcc V and O₂ molecules.", "The relaxed crystal is itself among the listed phases, one from the Materials Project.", "r²SCAN puts Cu's and Ag's filled d levels too high, so such a compound's gap is typically 0.8 to 1.5 eV too narrow, and can close."], "caution": "Some of these results are doubtful; see the notes after them.", "values": {"formation_energy_eV_per_atom": -1.849, "energy_above_hull_meV_per_atom": 5, "cohesive_energy_eV_per_atom": 5.06, "band_gap_eV": 2.0, "gap_is_direct": false, "least_direct_gap_eV": 2.19, "density_g_per_cm3": 4.76, "volume_Å3_per_atom": 14.43, "magnetic_order": "none", "dimensions_of_bonding": 3, "is_polar": false, "nearest_neighbours_Å": {"V–O": 1.66, "Ag–O": 2.21}, "neighbours": {"Ag1": "6 O (2 at 2.33, 2 at 2.45 and 2 at 2.51 Å) [AgO₆ octahedron, angles 86 to 95°]", "Ag2": "4 O (2 at 2.21 and 2 at 2.45 Å) [AgO₄, with angles of 94, 99 and 169°]", "V": "4 O (2 at 1.66, 1 at 1.78 and 1 at 1.79 Å) [VO₄ tetrahedron]", "O1": "1 V at 1.66 Å and 2 Ag at 2.21 and 2.45 Å", "O2": "1 V at 1.66 Å and 3 Ag (1 at 2.33, 1 at 2.45 and 1 at 2.51 Å)", "O3": "2 V at 1.78 and 1.79 Å (137° apart)"}, "shortest_distances_of_other_pairs_Å": {"Ag–Ag": 3.26, "Ag–V": 3.3, "V–V": 3.33}, "lowest_mixture_of_other_formulas": [{"formula": "AgV3O8", "space_group": "P2_1/m", "share_of_atoms": 0.6, "formation_energy_eV_per_atom": -2.23, "structure_is_from": "the Materials Project"}, {"formula": "Ag3VO4", "space_group": "C2/c", "share_of_atoms": 0.4, "formation_energy_eV_per_atom": -1.264, "structure_is_from": "the Materials Project"}], "energy_above_that_mixture_meV_per_atom": -5}, "measured": ["The calculation began from the structure of COD 1509498 (Kittaka et al., Journal of Solid State Chemistry, 1999, doi:10.1006/jssc.1998.8044).", "Measured on AgVO3 (orthorhombic): density 5200 kg/m³, or 5.2 g/cm³.", "Measured on AgVO3 (orthorhombic): density 5200 kg/m³.", "Measured: volume 14.08 Å³/atom (diffraction)."], "structure": {"cell": {"a": 10.722, "b": 9.977, "c": 5.771, "beta": 110.77}, "sites": [["Ag", "4e", 0, 0.0881, 0.25], ["Ag", "4e", 0, 0.759, 0.25], ["V", "8f", 0.1849, 0.4167, 0.2339], ["O", "8f", 0.1305, 0.2628, 0.1414], ["O", "8f", 0.1492, 0.0815, 0.6573], ["O", "8f", 0.1313, 0.4674, 0.48]], "relaxed_in": "r²SCAN", "before_relaxation": {"source": "a measured one from the Crystallography Open Database", "space_group": "C2/c", "cell": {"a": 10.437, "b": 9.897, "c": 5.532, "beta": 99.69}, "sites": [["Ag", "4e", 0, 0.0889, 0.25], ["Ag", "4e", 0, 0.7155, 0.25], ["V", "8f", 0.1993, 0.4141, 0.285], ["O", "8f", 0.1355, 0.2722, 0.1688], ["O", "8f", 0.1394, 0.096, 0.6715], ["O", "8f", 0.1467, 0.4501, 0.5735]]}}, "notes_on_the_results": {"notes": ["DFT reaches this structure both by itself and after a learned potential has taken the relaxation's first steps. No distortion of lower symmetry was looked for, except any that an order of spins or orbitals brings, so the crystal may be unstable against one.", "The crystal's relaxation moved far from the starting structure.", "Through its 6 O, Ag1 shares edges with 5 Ag, and corners with 6 V. Through its 4 O, Ag2 shares edges with 3 Ag, and corners with 4 V. Through its 4 O, V shares corners with 5 Ag and 2 V (V–O–V 137°).", "The crystal lies 5 meV per atom above another structure of this formula, one from the Materials Project in space group Cm. That structure has a formation energy of −1.854 eV per atom and 12.5 Å³ per atom, and is listed with 20 atoms in its primitive cell. On its own mesh of k-points, that structure's gap is 1.8 eV in r²SCAN. The Materials Project or the COD lists a sample in that space group.", "No moments survive from a start with parallel spins.", "The band gap is indirect, from Γ to a point near k = (1.13, 0, −0.32). The least direct gap lies at a point near k = (0, 0.13, 0). Here k is in the reciprocal axes of the conventional cell."]}, "run_times": {"relaxation_and_ground_state": ["r²SCAN single point, 2 runs (20 atoms, spin-polarised): 22 s (36 k-points) and 23 s (32 k-points) on 4 vCPUs (AMD EPYC).", "r²SCAN single point (20 atoms, 144 k-points): 9 s on 16 vCPUs (AMD EPYC).", "r²SCAN relaxation, 3 runs (20 atoms): from 5 s (24 k-points, 2 steps) to 14 s (32 k-points, 9 steps) on 16 vCPUs, summing to 29 s.", "r²SCAN single point with band energies, 3 runs (20 atoms, 36 k-points): from 6 s (bands at 31 k-points) to 11 s (bands at 89 k-points) on 16 vCPUs (AMD EPYC), summing to 26 s.", "Together these used 20 vCPU-minutes."]}}